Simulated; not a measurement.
{"material": "Fm-3m ThP(100) on Pm-3m YAg(100)", "family": "joints between two conductors", "design": {"substrate": "YAg", "film": "ThP", "fit": 1}, "method": "One abrupt interface between two stoichiometric slabs in vacuum, at 0 K, with the film strained to the substrate. Indices are on the axes of each space group's standard setting. Each crystal was relaxed beforehand in r²SCAN+rVV10 in VASP. The learned potential PET-MAD ranked its faces and endings, and with D3 chose the arrangement, and but for magnetic metals and some other magnets set the film's thinning and inner displacements and each slab's far face, which DFT holds as they are. r²SCAN+rVV10 in our DFT code (PAW, 480 eV, dipole correction) relaxed up to 6 Å on each side of the interface, and the same atoms of each slab alone, for up to three pairs of endings. The values are those of the pair with the highest work of separation less the cost of its two cuts, which is the potential's less what the bare slabs gain in DFT.", "check_against_measurements": {"summary": "The works were compared with published values for 30 pairs. The 6 pairs of solid elements, whose values rest on estimated surface energies, were 0.27 J/m² off (root mean square), but the 24 of a metal on a carbide, nitride or boride, mostly measured as liquid drops and then raised by 28% (the median by which the solid metals' calculated surface energies exceed their liquids' measured surface tensions), were 1.3 J/m² too high on average, and their differences hardly beat predicting none (1.15 against 1.26 J/m²). The work functions of 41 faces, nearly all of elements, were 0.31 eV off, and 0.11 eV too low on average. Works between other compounds, and the distance, are unchecked. About a fifth of the library was added after this comparison: most of its magnets, ordered alloys and semimetals, every crystal of over 24 atoms, and those with Pr, Nd or a noble gas.", "properties": {"work of separation": {"bar": "missed, with an error in a change of 1.18 J/m², against a bar of 0.45 and 1.44 for predicting no change", "least_change_taken_as_resolved": "1.45 J/m²"}, "contact potential": {"bar": "missed, with an error in a change of 0.41 eV, against a bar of 0.30 and 0.82 for predicting no change", "least_change_taken_as_resolved": "0.45 eV"}}}, "warnings": ["Nothing tests how far the two crystals would react in time, or whether this interface could be grown. Other faces, endings or oxygen contents can give very different values."], "substrate": {"formula": "YAg", "space_group": "Pm-3m", "lattice_lengths_A": [3.61, 3.61, 3.61], "face": "(100)", "cells_in_the_ending": 1, "outer_planes_before_relaxing": "Y, Ag at 1.8 Å", "on_the_relaxed_bare_face": "each element's outermost atom lies at a depth of 0.0 Å for Y and 1.7 Å for Ag", "bare_work_function_eV": 3.35}, "film": {"formula": "ThP", "space_group": "Fm-3m", "lattice_lengths_A": [5.854, 5.854, 5.854], "face": "(100)", "cells_in_the_ending": 1, "outer_planes_before_relaxing": "ThP, ThP at 2.9 Å", "on_the_relaxed_bare_face": "each element's outermost atom lies at a depth of 0.0 Å for P and 0.3 Å for Th", "note": "The lattice lengths are the unstrained crystal's, and the bare levels the strained film's.", "bare_work_function_eV": 2.98}, "fit": "4 cells of ThP(100) on 5 of YAg(100), with [01-1] along [012], in 65.2 Å² and 72 atoms; the film is strained by −2.5% and −2.5% in the plane and +0.7% along its normal", "values": {"work_of_separation_J_per_m2": 1.72, "shortest_distance_across_A": 2.75, "contact_potential_eV": -0.37}, "standard_errors": {}, "definitions": {"work_of_separation_J_per_m2": "The energy to part the interface into two relaxed slabs, with the film still strained.", "shortest_distance_across_A": "The shortest distance between an atom of the substrate and one of the film.", "contact_potential_eV": "The film's work function less the substrate's, on the bare faces that join."}, "search": ["the learned potential PET-MAD, with D3's dispersion, relaxed 32 placings of 2 pairs of endings, and has a work of separation of 2.00 J/m² for this one", "YAg ends, before relaxing and in one cell of its face, in Y, Ag at 1.8 Å", "ThP ends, before relaxing and in one cell of its face, in ThP, ThP at 2.9 Å"], "other_endings": ["in the same DFT with YAg ending in Ag, Y at 1.8 Å, which ranks 0.18 J/m² behind: contact potential −1.05 eV and work of separation 1.52 J/m², with a bare work function of 4.03 eV for YAg and P–Ag nearest across (its joined cell's furthest atom, of Ag, moved 0.59 Å)"], "bonding": "shortest distance across 2.75 Å (P–Y, the film's atom first); contacts within 1.17 times their covalent radii and 0.7 Å of both atoms' shortest: P–Y 13.8 per nm² at 2.75–3.08 Å, Th–Y 6.1 per nm² at 3.35–3.36 Å", "structure": {"cell_A": [[3.61, 7.22, 0.0], [-7.22, 3.61, 0.0], [0.0, 0.0, 38.4]], "symbols": "Ag Y Ag Y Ag Y Ag Y Ag Y Ag Y Ag Y Ag Y Ag Y Ag Y Ag Y Ag Y Ag Y Ag Y Ag Y Ag Y Ag Y Ag Y Ag Y Ag Y Th P Th P Th P Th P Th P Th P Th P Th P Th P Th P Th P Th P Th P Th P Th P Th P", "substrate_atoms": 40, "positions_from_the_learned_potential_A": [[-1.8, 5.42, 7.15], [-3.61, 3.61, 8.86], [-1.8, 5.42, 10.68], [-3.61, 3.61, 12.47], [-1.8, 5.42, 14.27], [-3.64, 3.61, 16.08], [-1.98, 5.48, 17.9], [-3.76, 3.29, 19.65], [-1.8, 9.03, 7.15], [-3.61, 7.22, 8.86], [-1.8, 9.03, 10.68], [-3.61, 7.22, 12.47], [-1.8, 9.02, 14.27], [-3.61, 7.22, 16.01], [-1.88, 8.85, 17.92], [-3.62, 7.2, 19.77], [-5.41, 5.42, 7.15], [-3.61, 10.83, 8.86], [-5.41, 5.42, 10.68], [0.0, 0.0, 12.47], [-5.42, 5.42, 14.27], [-7.19, 3.61, 16.09], [-5.33, 5.58, 17.89], [0.15, 0.33, 19.65], [1.81, 5.42, 7.15], [-0.0, 3.61, 8.86], [1.81, 5.42, 10.68], [-0.0, 3.61, 12.47], [1.8, 5.42, 14.27], [0.0, 3.64, 16.09], [1.98, 5.34, 17.92], [-0.32, 3.77, 19.66], [-1.8, 1.81, 7.15], [-0.0, 7.22, 8.86], [-1.8, 1.81, 10.68], [-0.0, 7.22, 12.47], [-1.8, 1.8, 14.27], [-0.0, 7.18, 16.09], [-1.8, 1.81, 17.68], [0.31, 7.08, 19.65], [-5.41, 3.62, 31.04], [2.71, 6.33, 31.25], [2.71, 6.34, 28.23], [-5.42, 3.63, 28.24], [-5.41, 3.63, 25.25], [2.71, 6.34, 25.34], [2.65, 6.32, 22.53], [-5.42, 3.61, 22.06], [-3.61, 7.23, 31.04], [0.9, 2.72, 31.25], [0.9, 2.73, 28.23], [-3.61, 7.24, 28.24], [-3.61, 7.23, 25.36], [0.9, 2.72, 25.35], [0.9, 2.65, 22.54], [-3.61, 7.22, 22.48], [-1.8, 1.82, 31.04], [-0.9, 8.13, 31.25], [-0.9, 8.14, 28.23], [-1.81, 1.82, 28.24], [-1.8, 1.82, 25.31], [-0.9, 8.14, 25.34], [-0.9, 8.18, 22.54], [-1.81, 1.8, 21.29], [0.0, 5.43, 31.04], [-2.71, 4.52, 31.25], [-2.71, 4.53, 28.23], [-0.0, 5.43, 28.24], [0.0, 5.43, 25.24], [-2.71, 4.52, 25.34], [-2.65, 4.51, 22.53], [-0.0, 5.42, 22.06]], "relaxed_positions_A": [[-1.8, 5.42, 7.15], [-3.61, 3.61, 8.86], [-1.8, 5.42, 10.68], [-3.61, 3.61, 12.47], [-1.8, 5.42, 14.27], [-3.64, 3.62, 16.12], [-2.01, 5.49, 17.96], [-3.76, 3.29, 19.69], [-1.8, 9.03, 7.15], [-3.61, 7.22, 8.86], [-1.8, 9.03, 10.68], [-3.61, 7.22, 12.47], [-1.8, 9.02, 14.27], [-3.61, 7.22, 16.03], [-1.88, 8.82, 17.96], [-3.61, 7.22, 19.84], [-5.41, 5.42, 7.15], [-3.61, 10.83, 8.86], [-5.41, 5.42, 10.68], [0.0, 0.0, 12.47], [-5.42, 5.42, 14.27], [-7.19, 3.6, 16.12], [-5.34, 5.62, 17.96], [0.16, 0.32, 19.69], [1.81, 5.42, 7.15], [-0.0, 3.61, 8.86], [1.81, 5.42, 10.68], [0.0, 3.61, 12.47], [1.8, 5.42, 14.27], [0.01, 3.64, 16.12], [2.01, 5.34, 17.96], [-0.32, 3.77, 19.69], [-1.8, 1.81, 7.15], [-0.0, 7.22, 8.86], [-1.8, 1.81, 10.68], [0.0, 7.22, 12.47], [-1.8, 1.8, 14.27], [-0.01, 7.19, 16.12], [-1.8, 1.81, 17.69], [0.32, 7.07, 19.69], [-5.42, 3.61, 31.15], [2.71, 6.32, 31.36], [2.71, 6.32, 28.33], [-5.42, 3.61, 28.34], [-5.42, 3.62, 25.38], [2.71, 6.32, 25.44], [2.66, 6.32, 22.61], [-5.42, 3.61, 22.27], [-3.61, 7.22, 31.15], [0.9, 2.71, 31.36], [0.9, 2.71, 28.33], [-3.61, 7.22, 28.34], [-3.61, 7.22, 25.48], [0.9, 2.72, 25.44], [0.91, 2.67, 22.61], [-3.61, 7.22, 22.59], [-1.81, 1.8, 31.15], [-0.9, 8.12, 31.36], [-0.9, 8.13, 28.33], [-1.81, 1.81, 28.34], [-1.81, 1.81, 25.48], [-0.9, 8.12, 25.44], [-0.91, 8.17, 22.61], [-1.81, 1.81, 21.34], [-0.0, 5.41, 31.15], [-2.71, 4.51, 31.36], [-2.71, 4.52, 28.33], [-0.0, 5.42, 28.34], [-0.0, 5.42, 25.38], [-2.71, 4.52, 25.44], [-2.67, 4.52, 22.61], [-0.0, 5.42, 22.27]], "largest_force_eV_per_A": 0.033}, "run_times": ["structure search with the learned potential PET-MAD and D3 (72 atoms): 106 s on 16 vCPUs (AMD EPYC).", "r²SCAN+rVV10 relaxation of a slab in our DFT code, 3 runs (32 to 72 atoms): 25 to 345 s each on 16 vCPUs (AMD EPYC, Intel Xeon).", "r²SCAN+rVV10 single point of a slab in our DFT code, 4 runs (32 to 72 atoms): 27 to 207 s each on 16 vCPUs (AMD EPYC, Intel Xeon).", "r²SCAN+rVV10 relaxation of a slab in our DFT code, 2 runs (40 atoms): 35 to 175 s each on 16 vCPUs (AMD EPYC, Intel Xeon).", "r²SCAN+rVV10 single point of a slab in our DFT code (40 atoms): 129 s on 16 vCPUs (Intel Xeon)."]}